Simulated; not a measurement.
{"film": "Cu", "face": "Cu(111)", "precursor": "Cu(acac)2", "co_reactants": ["O3", "H2"], "abbreviations": {"Hacac": "acetylacetone (enol), C5H8O2", "acac": "acetylacetonate, C5H7O2"}, "about": "A calculated cycle of thermal atomic layer deposition (ALD), in growth on one face of the film itself, so it says nothing of nucleation on another material. Its values are calculated, and use a measurement only where they say so. The precursor and the process may never have been tried, and volatility wasn't calculated. * marks an adsorbed species, (g) a gas and (s) a solid. Formulas show which atoms are joined, and no multiple bonds.", "caveat": "In rev-vdW-DF2's tests of this slab with Cl, CO and an adatom, a finer k-mesh than the energies' moved an energy of adsorption by up to 0.02 eV (1.4%), a wider cell (where the site was the same) by 0.03 eV (2.2%), and more held layers by 0.04 eV (3.0%), where the percentages are of those energies' mean size.", "series": ["Thermal ALD on Cu(111) with O3 and then H2, in which the metal's precursor changes", "Thermal ALD on Cu(111) from Cu(acac)2, in which the co-reactant changes", "Thermal ALD from Cu(acac)2 and O3 and then H2, in which the film or its face changes"], "conditions": "Cu(acac)2 at 10 Pa for 2 s, then O3 at 100 Pa for 10 s, then H2 at 100 Pa for 10 s, each followed by 5 s in vacuum.", "method": {"slab": "The slab was cut from the crystal at rev-vdW-DF2's lattice (a = 3.608 Å), and is 6.2 Å thick, with its lowest 50% of atoms held.", "dft": "Plane-wave PAW DFT in our DFT code. Each adsorbed fragment and each step was calculated alone on a slab about 11 to 14 Å wide. Learned potentials proposed poses and paths, and rev-vdW-DF2 gave the structures and the adsorbates' harmonic vibrations. r²SCAN+rVV10, optB88-vdW and RPBE are single points on those. optB88-vdW is close kin to rev-vdW-DF2, so their agreement shows little. RPBE has no dispersion, and can leave a molecule unbound on those structures, which acts as a false barrier to its landing, so its kinetics means little for bulky precursors.", "network": "The steps were listed by rule: the loss of each ligand, the scissions of small fragments, chosen transfers of H and of ligands, and the ways to volatile products. A step outside that list may be faster. A metal complex or silane that any of our cycles doses is taken only in the pose in which it lands, even where a step makes it on the face. Some have a form that is lower by 0.2 to about 2 eV, so such a step can be far too slow. A larger ligand breaks down only by the one or two routes that a rough search with the learned potential PET-MAD found easiest, and takes H in one order. That choice matters: for one Ru precursor, adding other cycles' carbon fragments cut the growth 7 to 600 times, and the precursor's own deposition thousands of times.", "rates": "Harmonic transition-state theory, on the adsorbates' own modes less a saddle's lowest, with those under 50 cm⁻¹ raised to that, and ideal gases with their full entropy. There's no tunnelling, and equivalent paths count once. Diffusion and a molecule's landing in its adsorbed state are assumed to have no barrier. An atom joins or leaves a solid, with no barrier, as a bare adatom. On a flat face a lone one usually lies well above the solid, so the last ligand may leave more easily at a real step or island. A metal atom can also do so with one of the face's O, as at a kink, and in a further run with one halogen. Either can give etching, which may or may not be real. Where DFT's layers of a compound film's own elements, or of Al or Zn, gather into islands, atoms also pass straight between those and the solids, which can speed etching as well as growth, though a step's values are a lone adatom's. Other atoms first have to leave theirs.", "simulation": "Our own mean-field rate equations, with 15 sites a nm² and nothing fitted to measurements, ran from the clean face for up to 100 cycles. Residues can go on building up for thousands, so even a growth that isn't marked as still changing may later fall, or stop. By-products never return, one with a metal, Si or B but no C or H leaves no faster than its vapour pressure in that functional allows (where it isn't also a reactant, and the calculated solids and 100 Pa of O2 can make it up; RPBE's is often many powers of ten above the others', and can give false etching), and the face keeps its structure. In a cycle, residues stay on top and block the face, and a solid that their chemical potentials favour is only noted. The precursor was also run by itself, on the steps that all its cycles on this face share, and once more with its metal's carbides, nitrides, oxides and phosphides free to grow and one atomic layer of the film within reach. Any carbon of its own can also become graphite, with no barrier, in a third such run, and in no other. In those three its own O, and its N except on a nitride, are crowded as its other fragments are. No other solid has a surface of its own, so the model can miss the growth of an oxide that ends a real window. The cycles ended sooner only where they repeated exactly, or were very slow to integrate. Any others are marked as still changing if their deposit varied by over 5% plus 0.005 atoms a nm² in the last 30, unless they swing. A swing's mean can depend on the time steps. Bare foreign adatoms that are under 1e-20 a site name no solid, unless the face also holds islands of them, or bare carbon chains.", "crowding": "A fragment's binding weakens as in DFT's layers of it, or of one with the same two or more atoms other than H, and steeply beyond the densest, which a small cell can make too sharp for a large ligand. Any other, and NH3, is raised by the layer's spreading pressure times its van der Waals footprint, and if it's volatile by at most its binding. Any attraction in DFT's layers is left out, unless single atoms gather into islands. A gas with a calculated vapour pressure counts as volatile above 1e-4 Pa, a sharp switch that can itself start or stop the growth. Only this cycle's own layers lend their curves, so another cycle on this face may crowd the same fragment differently. A molecule that may lie on top of the layer takes almost no room, so one that evaporates slowly can pile up past a layer. A metal complex's saddle is raised as its reactants are, and any other by the mean of its two sides. There are no hydrogen bonds between unlike species, so NH3 and H2O are hindered too much. In 5678 of our rev-vdW-DF2 calculations of a fragment or a saddle in a layer of another, made after this rule was chosen, the mean rise was 0.52 eV, and 0.80 eV by this rule, whose mean error was 0.50 eV (77% of the rises' mean size). 40% of those layers were of O, CO, Cl or F, and 75% on pure metals. A full layer can jam, since a step's products need their whole size in it, which can give a false lack of growth. Growth can be very sensitive to those sizes: making one residue 7% smaller cut one cycle's a hundredfold, and giving fragments that differ only in H their own sizes, in place of one, moved some onsets by over 200 K, in several functionals alike. The model also assumes that H crowds only H, that bare metal atoms crowd only each other, that a co-reactant's own O, N, halogen, Si, B, Al or Zn species crowd only each other (but for O beside a halide or oxide precursor), and that all the rest crowd each other. In DFT's layers those groups do crowd each other. The assumption stands in for a real layer's defects and for reactions on top of it, so the groups' amounts can add up to more than a real face holds. One further run has a single group. Where a layer was calculated in two cells, and its lone fragment binds more strongly in the wider one than in the narrower, that gain is left out, as is any smaller repulsion."}, "checks_against_measurements": ["This model missed our pass mark against published processes (70% of each outcome right, and temperatures within 50 K, better than guessing their median and 75% in order). So did an earlier version, whose cases guided its changes. It ran at its own doses, on flat faces, and is fitted to no case, but wasn't built blind to any. Growth counted, self-limited or not, at any temperature that the paper tried, unless one foreign solid stayed favoured. The figures are rev-vdW-DF2's. Its new cases are too few for a pass. Of 6 processes that grew the metal, it grew it in 3, but all of those are just old cases with one more dose. In 6 that grew an oxide or a nitride, it grew no metal, but nothing else either. For 7 precursors, its temperatures of decomposition were a mean 219 K from the published ones (42% of the absolute temperature; +162 K with its sign), or 120 K (23%; +40 K) if their carbon can become graphite, against 85 K for guessing their median. Many of the published ones are only upper bounds, and one is disputed. On the old cases, which are no test of the changes, it grew the metal in 19 of the 24 that did (RPBE in 4, and rev-vdW-DF2 in 2 if every adsorbate crowds every other), and wrongly in 3 of the 11 that didn't. It was off by 78 K (16%; +58 K) in 18 lowest reported temperatures of growth, against 47 K for guessing, and by 267 K (50%; +255 K) in 8 of decomposition, or 126 K (24%; +37 K) with graphite, against 86 K. Temperatures outside 50 to 650 °C count as those ends, and without graphite 9 of the 15 precursors didn't decompose below 650 °C. Most of the processes that grew the metal burn the ligands of Ru, Rh or Ir, and none confirms the model's growth from a chloride, or of a silicide or an aluminide.", "The model also missed our pass mark on published processes for Co, Cu, Ni, Pt, W and four nitrides, with no silicide or aluminide among them. They were listed beforehand, but the model was then changed after runs on closely related cycles, and a few weren't calculated. In rev-vdW-DF2 it grew the metal in 13 of 15 that did (7 if every adsorbate crowds every other, and 4 in RPBE), though two of those were only a Cu precursor's own decomposition. The count stayed at 13 until more of nitrogen's steps were added, which made it 14, but that came after these results had been seen, so the gain is no test. It grew the metal in just 2 of 12 more that had been set aside as poorer tests. It grew a conducting nitride in 2 of 10 that did, and only from 450 °C. Of 28 that gave an oxide, another nitride or nothing, it wrongly grew the conductor in 11 (4 with that crowding), and nothing in 14. With O₂ or O₃ as the only co-reactant, all 12 processes of Co, Cu, Ni and W really gave oxides, but it gave the metal in 7. It was off by a mean 122 K (23% of the absolute temperature; +89 K with its sign) in 11 lowest reported temperatures of growth, most of all on the nitrides, against 79 K for guessing their median. In 11 temperatures of decomposition, many only bounds and none on Cu or Ni, it was off by 264 K (51%; +264 K), or 135 K (26%; +84 K) with graphite, against 66 K. Those figures count as 650 °C the 2 that didn't grow below that, and the 7 that didn't decompose (1 with graphite).", "Against the tabulated enthalpies of 26 whole reactions of 12 precursors (halides, carbonyls and RuO₄), for each molecule of precursor, the mean absolute error was 1.57 eV (47% of the mean size) in rev-vdW-DF2, 1.59 (47%) in r²SCAN+rVV10, 1.94 (57%) in optB88-vdW and 1.76 (52%) in RPBE. Every one was too far uphill in every method, so the methods' spread doesn't show this error. VASP repeated three of them in all but RPBE, and was a further 0.05 to 0.36 eV uphill (2% to 13% of the error). In rev-vdW-DF2, 93 differences between them of over 0.3 eV (5.1 on average) were 15% off, and 95% had the right sign. So rev-vdW-DF2 missed our pass mark (0.5 eV and 15%). For 3 that burn two precursors' ligands, the mean absolute error was 5.53 eV (8.9% of the mean size) in rev-vdW-DF2, 4.46 (7.1%) in r²SCAN+rVV10, 5.67 (9.1%) in optB88-vdW and 4.88 (7.8%) in RPBE. So rev-vdW-DF2 missed our pass mark (the same).", "Against 15 barriers of small molecules on Ru, Rh, Ir and NiAl, derived from measurements (three are those of functionals that match molecular beams, one of them RPBE), the mean absolute error was 0.41 eV (46% of the mean size) in rev-vdW-DF2, 0.50 (55%) in r²SCAN+rVV10, 0.35 (39%) in optB88-vdW and 0.16 (18%) in RPBE. On average rev-vdW-DF2 put the 7 from the gas 0.56 eV (77%) too low, the 5 splittings on the surface 0.29 eV (31%) too low and the 3 recombinations 0.28 eV (22%) too high. In rev-vdW-DF2, 29 differences between them of over 0.2 eV (0.87 on average) were 58% off, and 86% had the right sign. So rev-vdW-DF2 missed our pass mark (0.2 eV and 25%, with differences under 50% off and 85% right in sign). RPBE met it. Trends between faces are barely tested. No measured case had a halogen, a precursor or a large ligand, or was on Mo or a silicide.", "Against 9 binding energies of H, O and small molecules on Ru, Rh and Ir, derived from measurements, the mean absolute error was 0.33 eV (29% of the mean size) in rev-vdW-DF2, 0.49 (43%) in r²SCAN+rVV10, 0.33 (29%) in optB88-vdW and 0.29 (25%) in RPBE. In rev-vdW-DF2, all of them were too strong. RPBE's error is mostly that of NH₃ and two alkanes, which it binds too weakly or not at all. In rev-vdW-DF2, 7 differences between them of over 0.2 eV (0.61 on average) were 25% off, and 100% had the right sign. So rev-vdW-DF2 missed our pass mark (0.2 eV and 25%, with differences under 50% off and 85% right in sign). Trends between faces are barely tested. No measured case had a halogen, a precursor or a large ligand, or was on Mo or a compound."], "this_network": {"fragments": 83, "steps": {"with a saddle": 154, "with no saddle on their lowest proposed path": 1, "with an estimated top": 1}, "layers": 11}, "how_steps_are_given": "Each functional's list is the reaction energy and the barrier (electronic, in eV), and log10 of the rate constant per second at 200, 300 and 400 °C. All are for the bare face, and count from reactants that lie apart, so crowding changes them. A rate is the constant times each reactant's coverage, and a landing's is for one site at its dose's pressure. The bonds and the prefactor are rev-vdW-DF2's, and the prefactor goes with the electronic barrier at 300 °C. The lists of fastest steps rank only scissions, chosen transfers and desorption, and not additions or most other reverse steps, which may be faster.", "cycle": {"simulation": "rev-vdW-DF2's at 200 °C", "outcome": "self-limited growth", "its last cycle's balance for each Cu atom, to two figures, without traces but with side reactions, which an endless supply of gas can make huge": "Cu(acac)2(g) + 910000 O3(g) + 2.5 H2(g) → Cu(s) + 0.98 Hacac(g) + 0.96 CH3C(O)CHO(g) + CH2CO(g) + 0.16 CO2(g) + 1.4e+06 O2(g) + 2.7 H2O(g)", "route": "One closed route along that cycle's net flows, for one unit of Cu. Others run beside it, so its net reaction needn't be the balance. On balance this route takes up no H2.", "net": {"reaction": "Cu(acac)2(g) + O3(g) → Cu(s) + Hacac(g) + CH3C(O)CHO(g) + CH2CO(g) + O2(g)", "electronic energy, and free energy at 200, 300 and 400 °C with each gas at 1 bar, in eV": {"rev-vdW-DF2": [-1.44, -3.3, -3.65, -3.99], "r²SCAN+rVV10": [-1.45, -3.3, -3.65, -4.0], "optB88-vdW": [-1.39, -3.25, -3.6, -3.94], "RPBE": [-1.84, -3.7, -4.05, -4.39]}, "agreement": "The functionals agree on the sign at 300 °C, where they differ by up to 0.45 eV, or 12% of its mean size.", "by_other_methods": {"about": "Enthalpy at 298 K, partly from measurement. The gases and the solid's free atoms are in each method, in Gaussians, with rev-vdW-DF2's vibrations. The atoms condense by their elements' measured enthalpies of sublimation (CRC Handbook, 2000), and a compound forms from its elements in rev-vdW-DF2. It has no spin–orbit coupling, whose lowering of a heavy atom would put deposition further downhill. No rate or simulation uses it. Against the tabulated enthalpies of 12 reductions of gaseous halides and oxides by H₂, the mean absolute error was 0.46 eV (20% of the mean size) in ωB97M-V, 0.55 (23%) in ωB97M(2) and 0.35 (15%) in CCSD(T). So ωB97M-V missed our pass mark (0.5 eV and 15%). On the 26 reactions by which the slabs' methods were checked, the mean absolute error was 0.72 eV (21% of the mean size) in ωB97M-V, 0.85 (25%) in ωB97M(2) and 0.32 (9.4%) in CCSD(T). On the 3 that burn ligands, the mean absolute error was 1.68 eV (2.7% of the mean size) in ωB97M-V, 1.68 (2.7%) in ωB97M(2) and 0.32 (2.1%) in CCSD(T) (on the 1 that gave a value). No scored case had Rh or Ir.", "enthalpy_at_25_°C_eV": {"ωB97M-V": -2.04, "ωB97M(2)": -2.08}}}, "doses": [{"dose": "Cu(acac)2", "sum": "Cu(acac)2(g) → Cu(s) + Hacac(g) + CH3C(CH)O* + CH2CO(g)", "steps": [{"step": "Cu(acac)2(g) → Cu(acac)2*", "rev-vdW-DF2": [-1.55, 0.0, 3.7, 3.7, 3.6], "r²SCAN+rVV10": [-2.0, 0.0, 3.7, 3.7, 3.6], "optB88-vdW": [-1.8, 0.0, 3.7, 3.7, 3.6], "RPBE": [0.94, 0.94, -11.4, -9.6, -8.2]}, {"step": "Cu(acac)2* → Cu(acac)* + acac*", "rev-vdW-DF2": [-0.04, 0.1, 11.4, 11.6, 11.7], "r²SCAN+rVV10": [-0.05, 0.1, 11.4, 11.6, 11.8], "optB88-vdW": [0.02, 0.11, 11.3, 11.5, 11.7], "RPBE": [-0.54, 0.0, 13.0, 13.1, 13.1], "bonds_at_the_saddle": "Cu–O 2.41 Å", "log10_prefactor": 12.5}, {"step": "Cu(acac)* → Cu* + acac*", "rev-vdW-DF2": [0.57, 0.67, 5.7, 7.0, 7.8], "r²SCAN+rVV10": [0.52, 0.65, 5.9, 7.1, 7.9], "optB88-vdW": [0.53, 0.62, 6.3, 7.4, 8.2], "RPBE": [0.96, 1.08, 1.3, 3.3, 4.7], "bonds_at_the_saddle": "Cu–O 2.54 Å", "log10_prefactor": 12.8}, {"step": "acac* → CH3C(O)CHC(CH2)O* + H*", "rev-vdW-DF2": [0.44, 1.16, 1.4, 3.2, 4.5], "r²SCAN+rVV10": [0.18, 1.05, 2.5, 4.1, 5.3], "optB88-vdW": [0.57, 1.29, -0.1, 2.0, 3.5], "RPBE": [0.95, 1.57, -3.0, -0.4, 1.4], "bonds_at_the_saddle": "C–H 1.68 Å", "log10_prefactor": 13.4}, {"step": "CH3C(O)CHC(CH2)O* → CH3C(CH)O* + CH2CO*", "rev-vdW-DF2": [1.32, 1.32, 0.9, 3.3, 5.0], "r²SCAN+rVV10": [1.51, 1.53, -1.4, 1.4, 3.3], "optB88-vdW": [1.31, 1.31, 1.2, 3.5, 5.2], "RPBE": [0.72, 0.98, 4.5, 6.2, 7.5], "bonds_at_the_saddle": "C–C 2.54 Å", "log10_prefactor": 14.9}, {"step": "acac* + H* → Hacac*", "rev-vdW-DF2": [-0.1, 0.94, 4.2, 5.8, 7.0], "r²SCAN+rVV10": [0.28, 1.18, 1.6, 3.7, 5.2], "optB88-vdW": [-0.1, 0.99, 3.6, 5.4, 6.6], "RPBE": [-0.41, 1.01, 3.3, 5.1, 6.4], "bonds_at_the_saddle": "O–H 1.42 Å", "log10_prefactor": 14.1}, {"step": "Hacac* → Hacac(g)", "rev-vdW-DF2": [0.58, 0.58, 10.8, 11.7, 12.3], "r²SCAN+rVV10": [0.81, 0.81, 8.3, 9.7, 10.6], "optB88-vdW": [0.73, 0.73, 9.2, 10.4, 11.2], "RPBE": [-0.42, 0.0, 13.0, 13.1, 13.1], "log10_prefactor": 16.8}, {"step": "CH2CO* → CH2CO(g)", "rev-vdW-DF2": [0.39, 0.39, 12.1, 12.6, 13.0], "r²SCAN+rVV10": [0.55, 0.55, 10.4, 11.2, 11.8], "optB88-vdW": [0.42, 0.42, 11.7, 12.3, 12.7], "RPBE": [-0.16, 0.0, 13.0, 13.1, 13.1], "log10_prefactor": 16.0}, {"step": "Cu* → Cu(s)", "reaction_energy_eV": {"rev-vdW-DF2": -0.81, "r²SCAN+rVV10": -0.97, "optB88-vdW": -0.76, "RPBE": -0.7}}]}, {"dose": "O3", "sum": "CH3C(CH)O* + O3(g) → CH3C(O)CHO(g) + O2(g)", "steps": [{"step": "O3(g) → O3*", "rev-vdW-DF2": [-2.43, 0.0, 5.1, 5.0, 5.0], "r²SCAN+rVV10": [-3.0, 0.0, 5.1, 5.0, 5.0], "optB88-vdW": [-2.55, 0.0, 5.1, 5.0, 5.0], "RPBE": [-1.52, 0.0, 5.1, 5.0, 5.0]}, {"step": "O3* → O2* + O*, with no saddle by assumption", "note": "Many starts of O3* fell apart as they relaxed on the learned potential PET-MAD, so the simulation lets it split and rejoin with no saddle, beside any path that has one. DFT didn't test that.", "reaction_energy_eV": {"rev-vdW-DF2": -1.63, "r²SCAN+rVV10": -1.96, "optB88-vdW": -1.66, "RPBE": -1.41}}, {"step": "CH3C(CH)O* + O* → CH3C(O)CHO*", "rev-vdW-DF2": [-0.31, 1.14, 0.7, 2.9, 4.4], "r²SCAN+rVV10": [-0.16, 1.36, -1.6, 0.9, 2.7], "optB88-vdW": [-0.33, 1.11, 1.1, 3.1, 4.6], "RPBE": [-0.25, 1.12, 0.9, 3.0, 4.5], "bonds_at_the_saddle": "C–O 2.05 Å", "log10_prefactor": 12.9}, {"step": "CH3C(O)CHO* → CH3C(O)CHO(g)", "rev-vdW-DF2": [1.13, 1.13, 7.2, 9.2, 10.5], "r²SCAN+rVV10": [1.67, 1.67, 1.5, 4.4, 6.5], "optB88-vdW": [1.17, 1.17, 6.9, 8.9, 10.3], "RPBE": [-0.18, 0.0, 13.0, 13.1, 13.1], "log10_prefactor": 19.1}, {"step": "O2* → O2(g)", "rev-vdW-DF2": [0.99, 0.99, 6.3, 8.0, 9.2], "r²SCAN+rVV10": [1.16, 1.16, 4.5, 6.6, 8.0], "optB88-vdW": [1.06, 1.06, 5.6, 7.4, 8.7], "RPBE": [0.18, 0.18, 13.0, 13.1, 13.1], "log10_prefactor": 16.8}]}]}, "competing_reactions": {"fastest_steps_of_each_reactant_and_ligand": {"Cu(acac)2*": [{"step": "Cu(acac)2* → Cu(acac)* + acac*", "values": "as above"}, {"step": "Cu(acac)2* + O* → Cu(CH3C(O)CHC(CH2)O)(acac)* + OH*", "rev-vdW-DF2": [-0.4, 0.4, 9.1, 9.6, 10.0], "r²SCAN+rVV10": [-0.64, 0.38, 9.3, 9.7, 10.1], "optB88-vdW": [-0.31, 0.46, 8.5, 9.1, 9.5], "RPBE": [0.02, 0.58, 7.3, 8.1, 8.7], "bonds_at_the_saddle": "C–H 1.43 Å, H–O 1.19 Å", "log10_prefactor": 13.1}, {"step": "Cu(acac)2* + H* → Cu(acac)* + Hacac*", "note": "Its top is the highest of several saddles.", "rev-vdW-DF2": [-0.14, 0.66, 5.8, 7.0, 7.9], "r²SCAN+rVV10": [0.23, 0.85, 3.8, 5.3, 6.4], "optB88-vdW": [-0.08, 0.69, 5.5, 6.7, 7.6], "RPBE": [-0.96, 0.73, 5.1, 6.4, 7.4], "bonds_at_the_saddle": "Cu–O 2.03 Å, O–H 1.48 Å", "log10_prefactor": 12.8}, {"step": "Cu(acac)2* → Cu(acac)2(g)", "rev-vdW-DF2": [1.55, 1.55, 1.6, 4.4, 6.4], "r²SCAN+rVV10": [2.0, 2.0, -3.2, 0.4, 2.9], "optB88-vdW": [1.8, 1.8, -1.0, 2.2, 4.5], "RPBE": [-0.94, 0.0, 13.0, 13.1, 13.1], "log10_prefactor": 18.0}], "O3*": [{"step": "O3* → O2* + O*", "rev-vdW-DF2": [-1.63, 0.03, 12.7, 12.8, 12.8], "r²SCAN+rVV10": [-1.96, 0.07, 12.4, 12.5, 12.6], "optB88-vdW": [-1.66, 0.03, 12.8, 12.8, 12.8], "RPBE": [-1.41, 0.04, 12.6, 12.7, 12.7], "bonds_at_the_saddle": "O–O 1.64 Å", "log10_prefactor": 13.1}, {"step": "O3* → O3(g)", "rev-vdW-DF2": [2.43, 2.43, -8.5, -4.1, -1.1], "r²SCAN+rVV10": [3.0, 3.0, -14.6, -9.1, -5.3], "optB88-vdW": [2.55, 2.55, -9.8, -5.2, -2.0], "RPBE": [1.52, 1.52, 1.2, 3.9, 5.7], "log10_prefactor": 17.2}], "H2*": [{"step": "H2* → H2(g)", "rev-vdW-DF2": [0.04, 0.04, 11.2, 11.1, 11.0], "r²SCAN+rVV10": [0.05, 0.05, 11.1, 11.1, 11.0], "optB88-vdW": [0.05, 0.05, 11.1, 11.0, 11.0], "RPBE": [-0.02, 0.0, 11.9, 11.6, 11.5], "log10_prefactor": 11.4}, {"step": "H2* → 2 H*", "rev-vdW-DF2": [-0.37, 0.55, 4.8, 5.6, 6.2], "r²SCAN+rVV10": [-0.67, 0.33, 7.1, 7.5, 7.7], "optB88-vdW": [-0.27, 0.67, 3.5, 4.6, 5.3], "RPBE": [-0.19, 0.75, 2.7, 3.9, 4.7], "bonds_at_the_saddle": "H–H 1.00 Å", "log10_prefactor": 10.4}], "acac*": [{"step": "acac* + O* → CH3C(O)CHC(CH2)O* + OH*", "rev-vdW-DF2": [-0.13, 0.46, 8.0, 8.6, 9.1], "r²SCAN+rVV10": [-0.33, 0.42, 8.5, 9.0, 9.4], "optB88-vdW": [-0.01, 0.51, 7.5, 8.2, 8.7], "RPBE": [0.37, 0.72, 5.2, 6.3, 7.1], "bonds_at_the_saddle": "C–H 1.44 Å, H–O 1.20 Å", "log10_prefactor": 12.7}, {"step": "acac* → CH3C(O)CHC(CH2)O* + H*", "values": "as above"}, {"step": "acac* → CH3C(CH)O* + CH3CO*", "rev-vdW-DF2": [1.1, 1.28, -0.8, 1.4, 3.1], "r²SCAN+rVV10": [1.03, 1.26, -0.6, 1.6, 3.2], "optB88-vdW": [1.2, 1.38, -1.9, 0.6, 2.3], "RPBE": [1.09, 1.5, -3.2, -0.5, 1.4], "bonds_at_the_saddle": "C–C 2.19 Å", "log10_prefactor": 12.7}]}, "the_precursor_alone": {"about": "One dose and purge of the precursor on the clean face at 400 °C, in rev-vdW-DF2's simulation.", "gases_given_off_less_taken_up_per_nm2": {"CH2CO(g)": 6.4, "Cu(acac)2(g)": -5.8, "Hacac(g)": 5.2, "H2O(g)": 2.4, "CH3CCH(g)": 2.2, "H2(g)": 0.94, "CO(g)": 0.016}, "left_on_each_nm2": {"CH3C(C)O*": 2.9, "CH2CC*": 1.2, "O*": 1.1, "CH3CC*": 0.085, "CH3C(CH)O*": 0.054}, "one_of_its_routes": "Cu(acac)2(g) → Cu(s) + 4/3 Hacac(g) + 2/3 CH3C(C)O* + 2/3 CH2CO(g)", "steps": [{"step": "Cu(acac)2(g) → Cu(acac)2*", "values": "as above"}, {"step": "Cu(acac)2* → Cu(acac)* + acac*", "values": "as above"}, {"step": "Cu(acac)* → Cu* + acac*", "values": "as above"}, {"step": "acac* → CH3C(O)CHC(CH2)O* + H*", "times": "2/3", "values": "as above"}, {"step": "CH3C(O)CHC(CH2)O* → CH3C(CH)O* + CH2CO*", "times": "2/3", "values": "as above"}, {"step": "CH3C(CH)O* → CH3C(C)O* + H*", "times": "2/3", "rev-vdW-DF2": [0.83, 1.45, -0.7, 1.8, 3.5], "r²SCAN+rVV10": [0.8, 1.48, -1.0, 1.5, 3.3], "optB88-vdW": [0.87, 1.5, -1.2, 1.3, 3.1], "RPBE": [0.86, 1.53, -1.5, 1.1, 2.9], "bonds_at_the_saddle": "C–H 1.86 Å", "log10_prefactor": 14.5}, {"step": "acac* + H* → Hacac*", "times": "4/3", "values": "as above"}, {"step": "Hacac* → Hacac(g)", "times": "4/3", "values": "as above"}, {"step": "CH2CO* → CH2CO(g)", "times": "2/3", "values": "as above"}, {"step": "Cu* → Cu(s)", "values": "as above"}]}, "by_thermodynamics": {"about": "Each reactant's most favourable overall reaction by itself or with the film, whatever its rate, among the calculated solids and this network's gases, by rev-vdW-DF2's free energy at 300 °C.", "Cu(acac)2": {"reaction": "Cu(acac)2(g) → Cu(s) + 9/2 C(s) + 2 CO2(g) + 7/2 CH4(g)", "electronic energy, and free energy at 200, 300 and 400 °C with each gas at 1 bar, in eV": {"rev-vdW-DF2": [-3.47, -6.43, -6.98, -7.52], "r²SCAN+rVV10": [-3.21, -6.17, -6.73, -7.27], "optB88-vdW": [-3.44, -6.4, -6.96, -7.5], "RPBE": [-3.61, -6.57, -7.13, -7.67]}, "agreement": "The functionals agree on the sign at 300 °C, where they differ by up to 0.40 eV, or 6% of its mean size."}, "O3": {"reaction": "6 Cu(s) + O3(g) → 3 Cu2O(s)", "electronic energy, and free energy at 200, 300 and 400 °C with each gas at 1 bar, in eV": {"rev-vdW-DF2": [-5.54, -4.78, -4.64, -4.49], "r²SCAN+rVV10": [-6.23, -5.47, -5.32, -5.18], "optB88-vdW": [-6.18, -5.42, -5.28, -5.13], "RPBE": [-4.46, -3.7, -3.56, -3.41]}, "agreement": "The functionals agree on the sign at 300 °C, where they differ by up to 1.76 eV, or 37% of its mean size."}, "H2": "none"}, "decomposition_in_the_gas": {"method": "Single points in Gaussian bases in our DFT code, on PBE0-D3(BJ) structures, for the single steps that a search with the learned potential OrbMol-v2 found likeliest. Saddles have transition-state theory's rates, and bonds that break without one a ceiling, from rejoining at every collision. The rates are for 10 Pa of the vapour in 100 Pa of N2, and are forward ones alone, so less is lost where the products rejoin. Surfaces, chains and routes of several steps aren't counted, and can be far faster. Against 5 measured rates of silanes' and aluminium alkyls' eliminations at high pressure, the rates were off by a mean factor of 18.1 in ωB97M-V, 19.8 in PBE0-D3(BJ) and 86.0 in r²SCAN-D4. As free-energy barriers, in ωB97M-V, 8 differences between them of over 0.2 eV (0.68 on average) were 29% off, and 100% had the right sign. So ωB97M-V missed our pass mark (tenfold, with differences under 50% off and 85% right in sign). No transition metal's rate was checked, nor the slowing at low pressure. These rates aren't in the simulation.", "Cu(acac)2": {"fastest_at_400_°C": "Cu(acac)2 → Cu(acac) + acac", "log10 of a ceiling on the calculated channels' forward rate per second at 200, 300 and 400 °C": {"ωB97M-V": [-11.2, -6.0, -2.1], "PBE0-D3(BJ)": [-11.6, -6.8, -3.0], "r²SCAN-D4": [-8.2, -4.2, -1.4], "ωB97M(2)": [-9.2, -4.1, -0.4]}}, "O3": {"fastest_at_400_°C": "O3 → O2 + O", "log10 of a ceiling on the calculated channels' forward rate per second at 200, 300 and 400 °C": {"ωB97M-V": [0.5, 1.8, 2.7], "PBE0-D3(BJ)": [0.5, 1.8, 2.7], "r²SCAN-D4": [-1.4, 0.2, 1.4], "ωB97M(2)": [0.3, 1.6, 2.5], "CCSD(T)": [-1.6, 0.1, 1.3]}}, "H2": {"fastest_at_400_°C": "H2 → 2 H", "log10 of a ceiling on the calculated channels' forward rate per second at 200, 300 and 400 °C": {"ωB97M-V": [-39.8, -31.6, -25.8], "PBE0-D3(BJ)": [-38.0, -30.1, -24.5], "r²SCAN-D4": [-39.4, -31.3, -25.6], "ωB97M(2)": [-39.8, -31.6, -25.8], "CCSD(T)": [-40.2, -31.9, -26.1]}}}}, "simulated_growth": {"about": "Simulated every 25 °C. Growth is the metal's atoms a nm² in the last cycle, and counts from 0.15. It's unlimited, as in chemical vapour deposition, if it's over 30 or if a dose of the precursor by itself still deposits over a quarter as much after 200 to 1,900 s of it, on the shared steps, which lack any traps or routes that this cycle's add. That deposit may then still be changing, by tenfold or more. What one reactant deposits otherwise is named at about that share, and etching is a net loss of the metal. Such rates assume an endless supply of gas. Self-limited growth needn't be saturated, since the cycle may clear the residues that stop a reactant by itself. A window is where growth is self-limited, the metal's share of the deposit is within 9 at.% of the film's, the precursor doesn't go on depositing with its residues, and no foreign solid is named. One is named only if it's favoured at the end of every dose (in unlimited growth, of the precursor's), among the elements and the incomplete set of compounds, nearly all binary, that were calculated. The face also has to hold over one atom a nm² of each of its foreign elements, even if only in whole ligands, so a solid may be favoured within a window too. Of several, the one that gains most for each of its atoms is named, though another may be more stable. Wherever growth passed those tests as self-limited, up to five cycles were also run with the precursor's dose 100 times as long, and likewise with that of any co-reactant with Al or Zn. The precursor's part of a deposit is its metal, and that co-reactant's is all the rest. Unless that part was then under 4.5 atoms a nm², or under 7.5 times the usual growth, whole runs followed with the dose 10 and 100 times as long, and one that swings gives its mean. A rise from one length to the next is steep if each usual dose's length adds over 0.15 atoms a nm², and over a quarter of the usual growth. Growth doesn't count as self-limited where that part passes 45 atoms a nm² (80 for the precursor on a metal, with a co-reactant of Si or B, or with one of Al or Zn where the precursor alone deposits under 0.15) with or after a steep rise, even if it then levels off. Where the hundredfold dose gave under 45, but over 13.5 and over 22.5 times the usual growth, a dose 1,000 times as long was run too, which counts only if its own rise is steep. All those runs start from the clean face, which a longer dose can poison sooner, so a rise can be missed. The amounts are given up to 400 °C, and not for the further runs. All four functionals put every checked deposition from a halide, a carbonyl or RuO4 too far uphill, by about half of its enthalpy's mean size, so a lack of growth, or etching, may be false even where they agree.", "doubt": "At 300 to 325 °C in rev-vdW-DF2; 300 to 350 °C in r²SCAN+rVV10; 325 to 350 °C in optB88-vdW the deposit rises in step with the precursor's dose, though the precursor alone deposits almost nothing. That run has only the shared steps, and may crowd the precursor's own O, N or Si differently, so either result may be false. As the precursor lands, a ligand already lets go of much of its hold on the metal, so its binding includes that, and its first barriers aren't those of the whole molecule. Whether a search finds such a form is partly chance, and can make similar precursors' binding differ by over 2 eV. The precursor's carbon has no sink in the model's main runs, so any that stays shuts the face, and limits the growth by assumption. A lack of deposition by the precursor alone, or a window's upper end, is therefore no sign that it's stable. In the other limit, if its carbon can also become graphite with no barrier, which may be too easy, the precursor alone first goes on depositing at 450 °C in rev-vdW-DF2. Only bare C atoms and chains become graphite, so any other fragments can jam the face, and delay that by over 100 K. CuO leaves as fast as its vapour pressure in the model allows at 600 to 650 °C in RPBE. That rate is an upper bound, and the pressure can be several powers of ten off, so any etching, onset or end of growth there is unsure. Near or below the simulated amounts of O*, DFT's layers rebuild the face or react, so their saturation is unsure, and a real face may go on reacting.", "rev-vdW-DF2": {"outcomes": {"50 °C": "no growth of Cu, with solid CuO favoured", "75 to 275 °C": "self-limited growth", "300 to 325 °C": "growth; the deposit rises steeply with a longer dose of Cu(acac)2, to several layers", "350 to 650 °C": "unlimited growth, with solid C favoured"}, "°C": [100, 150, 200, 250, 300, 350, 400], "Cu in a cycle": [2.8, 2.0, 3.6, 5.5, 11, 68, 490], "Cu from the precursor alone, with no sink for its carbon": [0, 0.023, 0, 0, 0, 0.013, 0], "Cu from the precursor alone, if its residues can form solids, and its carbon graphite, with no barrier": [0, 0.023, 0, 0, 0, 0.013, 0], "atoms a nm² in a cycle with longer doses of Cu(acac)2": {"275 °C": {"times as long": [1, 10, 100], "Cu": [6.5, 20, 150]}, "300 °C": {"times as long": [1, 10, 100], "Cu": [11, 63, 580]}, "325 °C": {"times as long": [1, 10, 100], "Cu": [25, 200, 2000]}}, "C left in broken ligands by its first dose": [0.7, 4.1, 11, 17, 17, 14, 13], "at_50_°C_where_the_cycles_give_no_growth": {"left_on_each_nm2": {"O*": 11, "CuO(acac)*": 2.0}}}, "r²SCAN+rVV10": {"outcomes": {"50 °C": "self-limited growth, with solid CuO favoured", "75 to 275 °C": "self-limited growth", "300 to 350 °C": "growth; the deposit rises steeply with a longer dose of Cu(acac)2, to several layers", "375 to 650 °C": "unlimited growth, with solid C favoured"}, "°C": [100, 150, 200, 250, 300, 350, 400], "Cu in a cycle": [0.76, 1.8, 1.9, 2.2, 3.9, 15, 99], "Cu from the precursor alone, with no sink for its carbon": [0, 0, 0.015, 0, 0, 0, 0.0055], "Cu from the precursor alone, if its residues can form solids, and its carbon graphite, with no barrier": [0, 0, 0.015, 0, 0, 0, 0.0079], "atoms a nm² in a cycle with longer doses of Cu(acac)2": {"275 °C": {"times as long": [1, 10, 100], "Cu": [2.9, 5.9, 34]}, "300 °C": {"times as long": [1, 10, 100], "Cu": [3.9, 15, 120]}, "325 °C": {"times as long": [1, 10, 100], "Cu": [6.8, 43, 400]}, "350 °C": {"times as long": [1, 10, 100], "Cu": [15, 130, 1200]}}, "C left in broken ligands by its first dose": [6.8, 13, 16, 13, 17, 17, 16]}, "optB88-vdW": {"outcomes": {"50 to 300 °C": "self-limited growth", "325 to 350 °C": "growth; the deposit rises steeply with a longer dose of Cu(acac)2, to several layers", "375 to 650 °C": "unlimited growth, with solid C favoured"}, "°C": [100, 150, 200, 250, 300, 350, 400], "Cu in a cycle": [3.1, 3.0, 3.0, 4.4, 5.8, 16, 100], "Cu from the precursor alone, with no sink for its carbon": [0, 0.022, 0, 0, 0, 0.019, 0.014], "Cu from the precursor alone, if its residues can form solids, and its carbon graphite, with no barrier": [0, 0.022, 0, 0, 0, 0.022, 0.019], "atoms a nm² in a cycle with longer doses of Cu(acac)2": {"300 °C": {"times as long": [1, 10, 100], "Cu": [5.8, 13, 84]}, "325 °C": {"times as long": [1, 10, 100], "Cu": [8.1, 36, 310]}, "350 °C": {"times as long": [1, 10, 100], "Cu": [16, 110, 1100]}}, "C left in broken ligands by its first dose": [0.034, 0.45, 4.9, 16, 17, 15, 12]}, "RPBE": {"outcomes": {"50 to 225 °C": "no growth of Cu, with solid CuO favoured", "250 to 275 °C": "no growth of Cu, with solid Cu2O favoured", "300 to 600 °C": "no growth of Cu", "625 to 650 °C": "etching"}, "°C": [100, 150, 200, 250, 300, 350, 400], "Cu in a cycle": [0, 0, 0, 0, 0, 0, 0], "Cu from the precursor alone, with no sink for its carbon": [0, 0, 0, 0, 0, 0, 0], "Cu from the precursor alone, if its residues can form solids, and its carbon graphite, with no barrier": [0, 0, 0, 0, 0, 0, 0], "C left in broken ligands by its first dose": [0, 0, 0, 0, 0, 0, 0], "at_400_°C_where_the_cycles_give_no_growth": {"left_on_each_nm2": {}}}, "rev-vdW-DF2, if every adsorbate crowds every other": {"50 to 225 °C": "no growth of Cu, with solid CuO favoured", "250 to 300 °C": "self-limited growth", "325 to 350 °C": "growth; the deposit rises steeply with a longer dose of Cu(acac)2, to several layers", "375 to 650 °C": "unlimited growth, with solid C favoured"}}, "one_simulated_cycle": {"about": "Cycle 3 of rev-vdW-DF2's simulation at 200 °C, on each nm². Only the largest amounts are given.", "doses": [{"dose": "Cu(acac)2", "gases_given_off_less_taken_up": {"CH2CO(g)": 3.6, "Cu(acac)2(g)": -3.6, "Hacac(g)": 3.5, "H2O(g)": 0.19, "CO(g)": 0.023, "H2(g)": 0.0071}, "left_after_its_purge": {"CH3C(CH)O*": 3.4, "CH3CC*": 0.17}}, {"dose": "O3", "gases_given_off_less_taken_up": {"O2(g)": 4900000, "O3(g)": -3200000, "CH3C(O)CHO(g)": 3.4, "CO2(g)": 0.58, "H2O(g)": 0.27, "HCHO(g)": 0.0082}, "left_after_its_purge": {"O*": 9.1}}, {"dose": "H2", "gases_given_off_less_taken_up": {"H2(g)": -9.1, "H2O(g)": 9.1, "CH3C(O)CHO(g)": 0.014}, "left_after_its_purge": {}}]}, "simulated_window_up_to_400_°C": {"rev-vdW-DF2": "75 to 275 °C", "r²SCAN+rVV10": "75 to 275 °C", "optB88-vdW": "50 to 300 °C", "RPBE": "none", "agreement": "The functionals disagree on whether there is one.", "rev-vdW-DF2, if every adsorbate crowds every other": "250 to 300 °C", "what the precursor's own deposition leaves of each window if its carbon can also become graphite with no barrier": {"rev-vdW-DF2": "75 to 275 °C", "r²SCAN+rVV10": "75 to 275 °C", "optB88-vdW": "50 to 300 °C"}, "solids_within_a_cycle": "At 200 °C rev-vdW-DF2 favours solid CuO after O3, by 0.89 eV an atom. The model keeps such atoms on top, for another dose to remove, so a real film may be less pure, or that solid.", "self-limited growth, without the window's other conditions": {"rev-vdW-DF2": "75 to 275 °C", "r²SCAN+rVV10": "50 to 275 °C", "optB88-vdW": "50 to 300 °C", "RPBE": "none"}}}